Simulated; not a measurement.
{"formula": "BaTeF6", "space_group": "Fdd2", "property": "surface energy and band edges", "of": {"face": "(1 0 0)", "termination": "F, with F at 0.20 Å and Ba at 1.08 Å beneath it as cut"}, "method": {"name": "r²SCAN on a slab, with HSE06 for the band edges that are marked so", "program": "dft", "known_error": "In our tests on ten faces, ionisation energies were on average 0.4 eV off in HSE06 and 0.8 in r²SCAN, and up to 1.1 and 1.7 too low (MgO), and seven faces' affinities 0.3 and 0.4 eV off on average, and up to 0.9 and 1.2; the surface energy is untested."}, "notes": ["The cut parts a slightly buckled plane of atoms, and a face that ends in the whole plane can have very different values.", "The cut breaks 11.7 Ba–F (2.63 to 3.03 Å) bonds per nm², for the two new faces together.", "The slab is bare and stoichiometric. A learned potential (PET-OMat) chose its cut and starting positions, from which r²SCAN relaxed it, with its middle held. A reconstruction may have been missed.", "The remaining notes are on the crystal's structure and ground state.", "The gap of a halide in r²SCAN is typically 25 to 35% too narrow, by our tests.", "With spin–orbit coupling a gap in r²SCAN is usually too narrow, so it needn't be nearer the real one than the gap without."], "caution": "Some of these results are doubtful; see the notes after them.", "structure": {"cell": {"a": 15.105, "b": 15.254, "c": 8.956}, "sites": [["Ba", "16b", 0.0766, 0.116, 0], ["Te", "16b", 0.1061, 0.1433, 0.5613], ["F", "16b", 0.0053, 0.1584, 0.7067], ["F", "16b", 0.0186, 0.3932, 0.7512], ["F", "16b", 0.0848, 0.2657, 0.4949], ["F", "16b", 0.0831, 0.4482, 0.4594], ["F", "16b", 0.0901, 0.4572, 0.9697], ["F", "16b", 0.1096, 0.2992, 0.9553]], "relaxed_in": "r²SCAN", "starting_structure": "a measured one from the Crystallography Open Database", "slab": {"atoms": 96, "thickness_A": 22.7, "surface_cell": {"a": 8.84, "b": 8.84, "gamma": 119.2}}}, "values": {"surface_energy_J_per_m2": 0.32, "ionisation_energy_eV": 7.84, "electron_affinity_eV": 1.8, "ionisation_energy_hse06_eV": 8.65, "electron_affinity_hse06_eV": 1.53, "gap_at_face_eV": 6.03, "tensile_surface_stress_averaged_over_directions_N_per_m": 0.4, "outer_atoms_move_out_from_slab_middle_A": {"F": -0.12}}, "ground_state": {"method": "r²SCAN", "program": "dft", "energy_above_hull_meV_per_atom": 0, "magnetic_order": "none"}, "notes_on_the_results": {"notes": ["The gap is wider than any in our tests, so the band edges may be off by more than in those.", "The values leave out spin–orbit coupling, which takes the crystal's gap from 6.03 to 5.83 eV, and can move both band edges.", "The remaining notes are on the crystal's structure and ground state.", "The ground state's band edges weren't searched for again with spin–orbit coupling, so its gap with that may be too wide."]}, "run_times": {"this_property": ["The learned potential PET-OMat, first guess at the structure, which DFT may not use (32 atoms): 9 s on 4 vCPUs (Intel Xeon).", "The learned potential PET-OMat, screening and relaxations of candidate slabs, 4 runs: from 3.9 min (at most 128 atoms, 1 face) to 23 min (at most 128 atoms, 12 faces) on 16 vCPUs (AMD EPYC), summing to 37 min.", "r²SCAN relaxation in a fixed cell, 7 runs (4 k-points, cell with vacuum): from 33 s (64 atoms, 8 steps) to 78 s (96 atoms, 7 steps) on 16 vCPUs (AMD EPYC), summing to 6.0 min.", "r²SCAN single point, 10 runs (cell with vacuum): from 14 s (64 atoms, 4 k-points) to 72 s (96 atoms, 9 k-points) on 16 vCPUs, summing to 5.8 min.", "r²SCAN single point, 3 runs (32 atoms): from 37 s (36 k-points) to 47 s (30 k-points) on 4 vCPUs (AMD EPYC), summing to 2.1 min.", "r²SCAN single point with band energies, 3 runs (96 atoms, cell with vacuum): from 2.0 min (9 k-points, bands at 13 k-points) to 2.4 min (6 k-points, bands at 14 k-points) on 16 vCPUs (AMD EPYC), summing to 6.3 min.", "r²SCAN single point with band energies (32 atoms, 3×3×3 k-mesh, bands at 1 k-point): 25 s on 4 vCPUs (AMD EPYC).", "HSE06 single point with band energies (32 atoms, 3×3×3 k-mesh, bands at 4 k-points): 95 s on 16 vCPUs (AMD EPYC).", "HSE06 single point, 3 runs (64 atoms, 4 k-points, cell with vacuum): 83 s to 2.3 min each on 16 vCPUs (AMD EPYC), summing to 5.1 min.", "Together these used 17 vCPU-hours.", "These runs were for 4 cuts of its faces together."]}}